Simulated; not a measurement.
{"formula": "CsCr2Cl6", "space_group": "P-31m", "property": "magnetic ground state among collinear orders", "method": {"name": "r²SCAN+U+rVV10 (U = 1 eV on Cr)", "program": "dft", "known_error": "On oxides and halides with a U in our tests, it told rightly whether a magnet has a net moment or is an antiferromagnet in 158 of 184, missed measured ordered moments by 0.3 μB on average, and gave an order to 10 of 11 that really have none. Its competing phases and elements may have used any of our builds. Put on one zero, their energies agreed within 0.13 meV per atom in nine of ten, but about one magnetic run in fifty ended in another state."}, "notes": ["The moments are spins alone, and a site's is that within a sphere whose radius is about 0.4 of its atom's shortest bond.", "In our tests on five chlorides and bromides, the gap in r²SCAN with a U was up to 1.5 eV too narrow."], "caution": "Some of these results are doubtful; see the notes after them.", "structure": {"cell": {"a": 6.302, "c": 7.761}, "sites": [["Cs", "1a", 0, 0, 0], ["Cr", "2d", "1/3", "2/3", 0.5], ["Cl", "6k", 0.368, 0, 0.3235]], "relaxed_in": "r²SCAN+U+rVV10 (U = 1 eV on Cr)", "starting_structure": "a calculated one from the Alexandria database"}, "values": {"magnetic_order": "ferromagnetic", "kind_of_order_is_decided_in_this_method": false, "net_moment_μB_per_formula_unit": 7.0, "magnetisation_T": 0.31, "site_moments_μB": {"Cr": 3.14}, "list_of_orders": [{"order": "spins opposed in none of the Cr–Cr pairs at 3.57 Å, none at 7.29 Å and all at 7.76 Å", "energy_meV_per_magnetic_atom": 0.0}, {"order": "parallel spins", "energy_meV_per_magnetic_atom": 0}, {"order": "spins opposed in half of the Cr–Cr pairs at 3.57 Å, none at 7.29 Å and none at 7.76 Å", "energy_meV_per_magnetic_atom": 0.5}, {"order": "spins opposed in half of the Cr–Cr pairs at 3.57 Å, all at 7.29 Å and all at 7.76 Å", "energy_meV_per_magnetic_atom": 0.6}, {"order": "spins opposed in all of the Cr–Cr pairs at 3.57 Å, none at 7.29 Å and all at 7.76 Å", "energy_meV_per_magnetic_atom": 1.1}]}, "ground_state": {"method": "r²SCAN+U+rVV10", "program": "dft", "energy_above_hull_meV_per_atom": 62}, "notes_on_the_results": {"notes": ["By their coarse meshes of k-points, the list's energies can be several meV off.", "The magnetic order is undecided, since the lowest states are too close to rank with confidence. One of them has opposed spins and no net moment, and the values are for another.", "This is the lowest state found from 14 collinear starts. The list's distances and energies, per Cr, are from rougher runs with fewer k-points, on the structure relaxed from parallel spins. With the full k-points, and relaxed only where that promised a gain, the best other state lies within 0.1 meV per Cr of it. The list leaves out further states, from +0.6 up.", "In its magnetic order, a distortion strains the crystal by up to 1.4% and shifts atoms by up to 0.08 Å, which is averaged out in the structure that is given. Before that averaging, Cr has 6 Cl (2 at 2.37, 2 at 2.45 and 2 at 2.46 Å).", "The electrons with a U may settle in several states, and this is the lowest that a search found in this cell. A run that starts from free atoms' orbitals, with high parallel spins, ends instead in a metal. That lies 12 meV per atom above the lowest state that a search of the orbitals finds, with both on a starting guess that a learned potential had relaxed and DFT hadn't."]}}